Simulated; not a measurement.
{"formula": "TiTa2Au", "space_group": "P4mm", "property": "optical response and colour of a metal", "method": {"name": "r²SCAN", "program": "dft", "known_error": "In our tests on 21 metals, its reflectance near 633 nm missed the measured one by 4 percentage points in the median, but by 19 to 28 in copper, TiN and AuAl₂, and in an earlier test by 38 in VN."}, "notes": ["The spectrum is that of independent particles, without local fields or spin–orbit coupling. The free electrons' damping isn't calculated, but taken as 0.1 eV. The transitions between bands are smeared by 0.1 eV, and their lifetimes, which would smooth peaks and dips, are left out.", "A reflectance is a flat surface's at normal incidence, and the colour is that of its mirror reflection in daylight. They and ε are means over polarisations. The film is free-standing and has that mean ε, and the sunlight is AM1.5G. The sphere is far smaller than the wavelength, and a value for a range is a mean over photon energy.", "r²SCAN puts the filled d bands of Au too high, so any transitions from them begin too low, in a true metal by some tenths of an eV.", "The lowest plasmon is taken as the first energy at which ε₁ rises through zero with an ε₂ under 2, or under 5 if that zero is sharp. The strongest peak of energy loss can lie far higher. Over 8 eV ε₁ often grazes zero, so the plasmon can be many eV wide, and another zero could have counted. Its energy hasn't been tested against measurement."], "values": {"unscreened_plasma_energy_of_free_electrons_eV": 4.72, "least_unscreened_plasma_energy_over_polarisations_eV": 4.08, "polarisation_of_plasmon_and_onset": "across c", "lowest_plasmon_eV": 17.8, "interband_onset_eV": null, "reflectance_percent": {"450 nm": 48, "550 nm": 53, "633 nm": 55, "650 nm": 56}, "permittivity_at_633_nm": {"ε1": -2.1, "ε2": 19}, "interband_ε2": {"0.5 eV": 93, "0.75 eV": 61, "1 eV": 35, "1.25 eV": 31, "1.5 eV": 28, "2 eV": 19, "3 eV": 14, "5 eV": 9.4}, "plasmonic_quality_−ε1/ε2_at_633_nm": 0.11, "colour_CIELAB": {"L*": 78, "a*": 0, "b*": 5, "C*": 5}, "sunlight_absorbed_by_an_opaque_piece_percent": 38, "daylight_through_a_10_nm_film_percent": 24, "width_of_hyperbolic_range_eV": 0.0, "absorption_of_a_small_sphere_in_water_um2_per_um3": {"400 to 700 nm": 15, "700 to 1350 nm": 4.7}, "mean_interband_ε2_from_800_to_2500_nm": 45}, "structure": {"cell": {"a": 3.326, "c": 6.294}, "sites": [["Ti", "1a", 0, 0, 0], ["Ta", "1a", 0, 0, 0.4833], ["Ta", "1b", 0.5, 0.5, 0.2439], ["Au", "1b", 0.5, 0.5, 0.7518]], "relaxed_in": "r²SCAN", "starting_structure": "a calculated one from the Alexandria database"}, "ground_state": {"method": "r²SCAN", "program": "dft", "energy_above_hull_meV_per_atom": 100, "magnetic_order": "none"}, "notes_on_the_results": {"notes": ["The free electrons' plasma energy is 4.72 eV (5.0 across c and 4.1 along c). The plasmon is given for light polarised across c, where the crystal conducts best. That polarisation's ε₁ first rises through zero at 1.99 eV, but with an ε₂ of 19 that is too damped to count as a plasmon. The lowest zero that is sharp, or has little loss, is the plasmon at 17.80 eV.", "Up to 8 eV, the mean ε₂ of the transitions between bands has a local peak of 12 at 5.7 eV. For light polarised across c, the ε₂ of the transitions between bands is already over 1 at 0.3 eV, the lowest energy that is looked at, so no onset is given. A clear window, in which it stays under 1 just above the plasmon, is looked for only where the plasmon lies under 5 eV.", "At 633 nm, depending on the polarisation, it reflects 52% across c and 60% along c, a contrast of 7 points by the unrounded values.", "Between 0.5 and 5 eV, a small sphere of it in water absorbs with its most prominent peak at 4.74 eV, where its cross-section for each volume is 55 μm² per μm³ and ε is −1.4 + 7.7i. The sphere's plasmon needs ε₁ near −3.5 and a small ε₂.", "From 5.27 eV to 5.74 eV, ε₁ is negative for one polarisation and positive for another, and that is the widest of several such stretches. But to count as hyperbolic it has to be larger in size than ε₂ in both, and no such range is 0.05 eV wide. Within that stretch it comes nearest at 5.52 eV, where ε is 2.2 + 10i across c and −3.4 + 13i along c."]}, "run_times": {"this_property": ["r²SCAN single point with independent-particle optics (4 atoms, 810 k-points, 405-point k-mesh for the optics, 67 bands, k·p interpolation between the k-points): 72 s on 4 vCPUs (Intel Xeon)."]}}